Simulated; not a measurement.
{"formula": "Pt2AgAu", "space_group": "R-3m", "property": "relaxed structure and formation energy", "method": {"name": "r²SCAN", "program": "dft", "known_error": "On alloys and other crystals with few anions or none in our tests, it missed measured formation enthalpies by 0.05 eV per atom and volumes by 1.5% on average. Its competing phases and elements may have used any of our builds. Put on one zero, their energies agreed within 0.13 meV per atom in nine of ten, but about one magnetic run in fifty ended in another state."}, "notes": ["A learned potential took the relaxation's first steps, and DFT finished it. No distortion of lower symmetry was looked for, except any that an order of spins or orbitals brings, so the crystal may be unstable against one.", "The values with spin–orbit coupling rest on a further run, with no atom moved. All the others leave it out.", "The hull is built from a list of measured and predicted phases of these elements, in the same method. Most of those were relaxed by a learned potential and then loosely by DFT, which in a few left the potential's cell as it was.", "In our tests the cohesive energies of 22 transition metals missed by 0.4 eV per atom on average, and a compound carries its elements' errors in proportion.", "The states at the Fermi level are averaged over about 0.1 eV.", "The formation energy is relative to fcc Pt, fcc Ag and fcc Au."], "values": {"formation_energy_eV_per_atom": -0.027, "energy_above_hull_meV_per_atom": 20, "cohesive_energy_eV_per_atom": 4.44, "band_gap_eV": 0.0, "states_at_fermi_level_per_eV_per_atom": 0.42, "unenhanced_sommerfeld_coefficient_mJ_per_K2_per_mol_of_atoms": 0.98, "density_g_per_cm3": 17.84, "volume_Å3_per_atom": 16.17, "magnetic_order": "none", "formation_energy_with_spin_orbit_eV_per_atom": -0.022, "band_gap_with_spin_orbit_eV": 0.0, "states_at_fermi_level_with_spin_orbit_per_eV_per_atom": 0.44, "dimensions_of_bonding": 3, "is_polar": false, "nearest_neighbours_Å": {"Ag–Ag": 2.8, "Au–Au": 2.8, "Pt–Pt": 2.8}, "neighbours": {"Pt": "6 Pt at 2.80 Å, 3 Ag at 2.86 Å and 3 Au at 2.89 Å [cuboctahedron]", "Ag": "6 Ag at 2.80 Å and 6 Pt at 2.86 Å [cuboctahedron]", "Au": "6 Au at 2.80 Å and 6 Pt at 2.89 Å [cuboctahedron]"}, "lowest_mixture_of_other_formulas": [{"formula": "AgAu3", "space_group": "Pm-3m", "share_of_atoms": 0.333, "formation_energy_eV_per_atom": -0.06, "structure_is_from": "the Materials Project"}, {"formula": "PtAg", "space_group": "R-3m", "share_of_atoms": 0.333, "formation_energy_eV_per_atom": -0.082, "structure_is_from": "the Materials Project"}, {"formula": "Pt", "share_of_atoms": 0.333}], "energy_above_that_mixture_meV_per_atom": 20}, "structure": {"cell": {"a": 2.803, "c": 28.529}, "sites": [["Pt", "6c", 0, 0, 0.2506], ["Ag", "3a", 0, 0, 0], ["Au", "3b", 0, 0, 0.5]], "relaxed_in": "r²SCAN", "before_relaxation": {"source": "a calculated one from the Alexandria database", "space_group": "R-3m", "cell": {"a": 2.843, "c": 28.403}, "sites": [["Pt", "6c", 0, 0, 0.2504], ["Ag", "3a", 0, 0, 0], ["Au", "3b", 0, 0, 0.5]]}}, "notes_on_the_results": {"notes": ["Another structure of this formula, one from our own calculations in space group P2/m, lies 20 meV per atom below the crystal. That structure has a formation energy of −0.047 eV per atom and 16.2 Å³ per atom, and is listed with 4 atoms in its primitive cell. On its own mesh of k-points, that structure's gap is zero in r²SCAN.", "No lower state came from starting with parallel spins. The first, coarse run had moments, which died in the relaxation."]}, "run_times": {"relaxation_and_ground_state": ["The learned potential PET-MAD, first guess at the structure, which DFT may not use (4 atoms): 17 s on 4 vCPUs (AMD EPYC).", "r²SCAN single point, 4 runs (4 atoms): from 6 s (675 k-points, light settings) to 10 s (675 k-points, spin-polarised, light settings) on 4 vCPUs (AMD EPYC), summing to 31 s.", "r²SCAN relaxation, 2 runs (4 atoms, 675 k-points, spin-polarised, 5 steps): 17 to 20 s each on 4 vCPUs (AMD EPYC).", "r²SCAN relaxation (4 atoms, 3,456 k-points, 6 steps): 12 s on 16 vCPUs (AMD EPYC).", "r²SCAN single point with band energies (4 atoms, 784 k-points, bands at 338 k-points): 15 s on 4 vCPUs (AMD EPYC).", "r²SCAN single point with density of states (4 atoms, 2,000 k-points): 19 s on 4 vCPUs (AMD EPYC).", "r²SCAN+SOC single point with density of states (4 atoms, 2,000 k-points): 17 s on 16 vCPUs (AMD EPYC).", "Together these used 16 vCPU-minutes."]}}